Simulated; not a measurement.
{"formula": "Ba(OH)Br", "space_group": "Pnma", "property": "point defect", "of": {"defect": "interstitial Br"}, "method": {"name": "r²SCAN supercell at one k-point, searched from several starting structures in PBEsol, relaxed in VASP, given its energies by single points in our DFT code, corrected for its size, and set against HSE06's band edges", "program": "VASP 6.6.1 for the supercells' structures, with our DFT code for their energies, our DFT code for the band edges and the permittivity, and pydefect 0.10.1 for the correction", "known_error": "This sort of defect wasn't checked systematically, but donors' levels deeper than 0.1 eV were 0.4 eV from measured ones on average, and anion vacancies' 0.6 eV; formation energies were 0.5 eV off for Schottky and Frenkel pairs, nearly all in halides, and a like calculation of neutral oxygen vacancies was 0.8 eV off. All those tests but the oxygen vacancies' had VASP's energies for the supercells, and not our DFT code's. The cells weren't relaxed again in our DFT code, which would usually change the energies only slightly. A capture's relaxation and emission peak are more sensitive to that."}, "notes": ["Charges from +1 to −1 were calculated, in a supercell of 64 atoms whose images lie 11.6 Å apart. There, at one mean-value k-point, away from Γ, VASP relaxed twelve defect structures with PBEsol, and then, with r²SCAN, the best at each charge that the defect held. A relaxation stops, often at its first step in the second functional, once it is predicted to gain under 4 meV more in the first or 8 meV in the second, and that gain is counted. One that runs out of steps may have up to 50 meV left. The size correction (after Kumagai and Oba) uses a static permittivity of 7.3 to 12.3 by axis.", "The remaining notes are on the crystal's structure and ground state.", "The gap in r²SCAN is typically 20 to 30% too narrow, by our tests."], "structure": {"cell": {"a": 7.606, "b": 4.391, "c": 10.523}, "sites": [["Ba", "4c", 0.1966, 0.25, 0.0919], ["O", "4c", 0.3612, 0.25, 0.4624], ["H", "4c", 0.2645, 0.25, 0.4032], ["Br", "4c", 0.4654, 0.25, 0.8227]], "relaxed_in": "r²SCAN", "starting_structure": "a calculated one from the Materials Project"}, "values": {"host_band_gap_eV": 5.75, "stable_charges": [1, 0, -1], "transition_levels": [{"charges": "+1/0", "above_valence_band_eV": 1.98, "below_conduction_band_eV": 3.77}, {"charges": "0/-1", "above_valence_band_eV": 2.24, "below_conduction_band_eV": 3.51}], "formation_energy_with_fermi_level_at_valence_band_top_eV": {"+1": 0.65, "0": 2.63, "-1": 4.87}, "formation_energy_with_fermi_level_in_mid_gap_eV": 1.99, "growth_for_these_energies": {"favours_the_defect": "most", "chemical_potentials_from_elements_at_0_K_eV": {"Br": -1.08}, "in_equilibrium_with": ["Br₂ gas at 1000 K and 1 bar"]}, "opposite_growth": {"chemical_potentials_from_elements_at_0_K_eV": {"Br": -2.53}, "in_equilibrium_with": ["H₂ gas at 1000 K and 1 bar", "solid Ba(OH)₂ from the Materials Project", "solid Ba₂OBr₂ from the Materials Project"], "adds_to_formation_energy_eV": 1.45}, "unpaired_electrons": {"+1": 0, "0": 1, "-1": 0}, "capture_of_a_carrier": {"charge_before": 0, "captures": "electron", "zero_phonon_line_eV": 3.51, "relaxation_energy_eV": 1.08, "mean_phonon_energy_meV": 45, "huang_rhys_factor": 23.8, "classical_barrier_to_nonradiative_capture_eV": 1.36, "emission_peak_if_radiative_eV": 2.43, "emission_width_at_300_K_eV": 0.62}}, "ground_state": {"method": "r²SCAN", "program": "our DFT code", "energy_above_hull_meV_per_atom": 0, "magnetic_order": "none"}, "notes_on_the_results": {"notes": ["Aligned by the mean electrostatic potential, HSE06's valence-band top lies 0.63 eV below r²SCAN's, and its conduction-band bottom 0.12 eV above r²SCAN's, whose gap is 5.00 eV with the supercell's settings. Unless it is said below, a deep level stays put while those edges move, so its depth changes by that edge's shift.", "The formation energies and levels are from single points in our DFT code with r²SCAN, at the same k-point, on the structures that VASP relaxed: the perfect cell's and the defect's at charges of +1, 0 and −1. The elements' energies are our DFT code's too, as the chemical potentials are. The structures, the spins, the orbitals that decide which states count and the relaxation that follows a capture are VASP's. So are r²SCAN's own gap and band edges above.", "At a charge of −1, it has 2 H at 2.26 to 2.31 Å and 2 Ba at 3.04 to 3.12 Å, and 2 Br atoms have moved 0.8 to 1.1 Å away from it. At a charge of 0, with one unpaired electron and 95% of the atoms' spin on three Br, it has 2 H at 2.22 to 2.54 Å and 2 Ba at 3.19 Å, and one Ba atom has moved 0.9 Å away from it. At a charge of +1, it has 1 O at 2.07 Å, 1 H at 2.40 Å and 1 Br at 2.51 Å, and one Ba atom has moved 0.8 Å away from it.", "From its element at 0 K, whatever else that would form, it costs 1.08 eV less.", "At a charge of 0 the defect can capture an electron from the conduction-band bottom, which frees 3.51 eV. The atoms then move, by 5.9 amu^½ Å in mass-weighted distance, and give 1.08 eV to phonons, so the emission peaks at 2.43 eV. Of that relaxation, 0.35 eV is the correction for the cell's size, mostly for the ions' polarisation beyond it. The motion and its forces are only those within the cell. By the forces that set off that motion, the phonons' mean energy is 45 meV, and so the Huang–Rhys factor is 24. That makes the band 0.52 eV wide at half its height in the cold, and 0.62 eV at 300 K. The two states' parabolas cross 1.4 eV up, which is the classical barrier to capture without light. Any error in HSE06's gap passes into these energies. Stiff modes rule the phonons' mean energy, so the Huang–Rhys factor is a lower bound. In our tests in GaN, this method's emission peaks were 0.15 to 0.9 eV too low.", "Br₂, H₂ and O₂ are taken as no richer than at 1000 K and 1 bar, and all else is at 0 K. With the Fermi level less than 0.88 eV below the conduction-band bottom its energy is below zero, so it would form until it had pushed the Fermi level back.", "Each charge's spin was chosen at a k-point that splits degenerate levels, and in PBEsol unless another came close there, so a higher one may be the true one. Only its likeliest places were calculated, so a lower one may have been missed. Only the nearest neighbours are listed, so longer bonds may be left out. HSE06 often makes so wide a gap too narrow, by a few tenths of an eV or, in the widest, by over 2 eV, so levels may lie further from one edge or both than is given, and one just inside the true gap may be missed. The edges' error also passes into the formation energies of charged states, and of those with a shallow or localised carrier."]}, "run_times": {"this_property": ["Our DFT code, r²SCAN single point (16 atoms, 36 k-points): 8 s on 4 vCPUs (AMD EPYC).", "Our DFT code, HSE06 single point (16 atoms, 20 k-points): 41 s on 16 vCPUs (AMD EPYC).", "Our DFT code, r²SCAN single point with band energies (16 atoms, 72 k-points, bands at 4 k-points): 14 s on 4 vCPUs (AMD EPYC).", "Our DFT code, r²SCAN DFPT Γ-point phonons, permittivity and Born charges with their ground state (16 atoms, 36 k-points, further k-points of its own for the field's response): 35 s on 16 vCPUs (AMD EPYC).", "pydefect, finite-size charge corrections, 15 runs: 1 to 4 s each on 4 vCPUs, summing to 32 s.", "Our DFT code, r²SCAN single point, 4 runs (1 k-point): from 21 s (65 atoms, charged cell) to 42 s (65 atoms, spin-polarised) on 4 vCPUs (Intel Xeon), summing to 2.1 min.", "Its runs, timed or not, include those on the perfect crystal, and any on an element, but not those behind its hull of competing phases."]}}